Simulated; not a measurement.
{"formula": "MgNb4O10", "space_group": "P1", "property": "electronic permittivity and Born charges", "method": {"name": "HSE06 perturbation theory, with the ions held, on the structure from r²SCAN", "program": "dft", "known_error": "In our tests of HSE06 on 19 crystals without moments, the electronic permittivity was typically 2% from the measured one, and at worst 35% too low."}, "notes": ["The indices and the reflectance, at normal incidence, hold well below the gap and above the vibrations, and the polarisability is by Clausius and Mossotti's relation. A single permittivity is a mean over directions, and the single index and the reflectance follow from the mean electronic permittivity. The principal indices are listed lowest first, and the birefringence is their spread.", "Tensors have x along a and y in the plane of a and b, and a Born tensor is that of the atom at its site's listed position, with a row for each direction of the field. An element's sites are numbered in the structure's order.", "The structure's stability wasn't tested in HSE06."], "caution": "Some of these results are doubtful; see the notes after them.", "values": {"electronic_permittivity": 6.55, "refractive_index": 2.56, "principal_refractive_indices": [2.323, 2.489, 2.839], "birefringence": 0.516, "reflectance_below_the_gap": 0.192, "electronic_polarisability_Å3_per_formula_unit": 27.5, "electronic_permittivity_tensor": [[5.98, -0.95, 0.32], [-0.95, 7.01, -0.77], [0.32, -0.77, 6.66]], "born_charges_e": [{"site": "Mg", "mean": 2.32, "tensor": [[2.06, 0.2, -0.3], [0.01, 2.3, -0.38], [0.11, 0.07, 2.59]]}, {"site": "Nb1", "mean": 5.3, "tensor": [[6.04, 0.78, 1.2], [1.27, 5.79, 0.75], [0.72, 0.89, 4.08]]}, {"site": "Nb2", "mean": 5.27, "tensor": [[6.17, -0.04, 1.0], [0.58, 5.75, 0.59], [0.4, 0.03, 3.89]]}, {"site": "Nb3", "mean": 6.78, "tensor": [[7.67, -0.04, -0.27], [-1.36, 7.28, 0.79], [0.99, 0.57, 5.37]]}, {"site": "Nb4", "mean": 7.12, "tensor": [[6.79, -0.37, -0.14], [-1.45, 7.96, 0.66], [1.02, 0.7, 6.6]]}, {"site": "O1", "mean": -2.16, "tensor": [[-3.36, 1.78, 0.89], [1.63, -2.2, -1.03], [0.75, -0.85, -0.91]]}, {"site": "O2", "mean": -2.67, "tensor": [[-2.76, -1.46, -0.3], [-1.55, -3.74, 0.12], [-0.49, -0.13, -1.5]]}, {"site": "O3", "mean": -2.95, "tensor": [[-2.98, 2.03, -0.38], [2.71, -4.58, 0.1], [-1.38, 1.07, -1.31]]}, {"site": "O4", "mean": -2.87, "tensor": [[-3.13, 1.84, 0.03], [2.86, -4.21, 0.05], [-0.78, 0.96, -1.27]]}, {"site": "O5", "mean": -2.69, "tensor": [[-3.4, -2.41, -0.29], [-2.01, -3.57, -0.33], [-0.6, -0.69, -1.1]]}, {"site": "O6", "mean": -2.24, "tensor": [[-3.2, 1.63, 0.9], [1.69, -2.28, -1.11], [1.14, -1.17, -1.23]]}, {"site": "O7", "mean": -2.76, "tensor": [[-3.29, -1.63, -0.36], [-1.93, -3.12, -0.24], [0.07, 0.36, -1.87]]}, {"site": "O8", "mean": -2.74, "tensor": [[-1.99, -0.31, -0.65], [-0.26, -1.07, 0], [-0.89, -0.71, -5.17]]}, {"site": "O9", "mean": -2.94, "tensor": [[-3.3, -1.58, -0.87], [-2.08, -3.15, -0.47], [-0.61, 0.22, -2.38]]}, {"site": "O10", "mean": -2.76, "tensor": [[-1.33, -0.42, -0.46], [-0.11, -1.17, 0.5], [-0.46, -1.32, -5.78]]}]}, "structure": {"cell": {"a": 5.039, "b": 5.611, "c": 6.912, "alpha": 76.69, "beta": 69.39, "gamma": 89.98}, "sites": [["Mg", "1a", 0, 0, 0], ["Nb", "1a", 0.1622, 0.4451, 0.622], ["Nb", "1a", 0.3569, 0.8457, 0.2815], ["Nb", "1a", 0.6344, 0.9206, 0.6842], ["Nb", "1a", 0.8945, 0.3805, 0.2152], ["O", "1a", 0.0092, 0.7988, 0.5482], ["O", "1a", 0.1009, 0.6856, 0.152], ["O", "1a", 0.1836, 0.1492, 0.1722], ["O", "1a", 0.3173, 0.1258, 0.7225], ["O", "1a", 0.4191, 0.6434, 0.7139], ["O", "1a", 0.5061, 0.4953, 0.3418], ["O", "1a", 0.6364, 0.0183, 0.3372], ["O", "1a", 0.6566, 0.893, 0.9549], ["O", "1a", 0.8968, 0.2857, 0.5336], ["O", "1a", 0.8963, 0.3755, 0.9439]], "relaxed_in": "r²SCAN", "starting_structure": "a calculated one from the Materials Project"}, "ground_state": {"method": "r²SCAN", "program": "dft", "energy_above_hull_meV_per_atom": 73, "magnetic_order": "none"}, "notes_on_the_results": {"notes": ["Where the gap without exact exchange is narrow or closed, as it is here, HSE06's electronic permittivity can be far off.", "The remaining notes are on the crystal's structure and ground state.", "Learned potentials relaxed some other structures of this formula and put them higher, and DFT didn't calculate them, so one may still be lower.", "At its size, the gap in r²SCAN is typically 20 to 40% too narrow, by our tests, and can be under half the real one."]}, "run_times": {"this_property": ["HSE06 single point (15 atoms, 48 k-points): 30 s on 16 vCPUs (AMD EPYC).", "HSE06 DFPT permittivity and Born charges with their ground state (15 atoms, 48 k-points, further k-points of its own for the field's response): 3.9 min on 16 vCPUs (AMD EPYC).", "Together these used 71 vCPU-minutes."]}}